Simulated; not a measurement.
{"formula": "LiAc2HS3", "space_group": "Immm", "property": "spin–orbit splittings at the band edges", "method": {"name": "r²SCAN with spin–orbit coupling", "program": "dft", "known_error": "In our tests on 11 semiconductors with no atom heavier than tellurium, r²SCAN's split-off energies were typically 5% under the measured ones (in Carrier and Wei, arXiv:cond-mat/0403409), while its gaps are usually too narrow, and its spin splittings have had only one test against measurement (Sakano et al., arXiv:1205.3005)."}, "notes": ["The bands, and so the gap, were made self-consistent with spin–orbit coupling, with no atom moved.", "The crystal has an inversion, which with time reversal keeps every level twofold, so no band's spins are split.", "Coordinates of k are in the reciprocal axes of the conventional cell.", "The remaining notes are on the crystal's structure and ground state.", "The gap in r²SCAN is typically 20 to 30% too narrow, by our tests."], "structure": {"cell": {"a": 4.222, "b": 4.504, "c": 15.808}, "sites": [["Li", "2a", 0, 0, 0], ["Ac", "4i", 0, 0, 0.3668], ["H", "2b", 0, 0.5, 0.5], ["S", "2d", 0.5, 0, 0.5], ["S", "4i", 0, 0, 0.175]], "relaxed_in": "r²SCAN", "starting_structure": "a calculated one, made by putting other elements into a structure from the Materials Project or the Crystallography Open Database and relaxing it with the learned potential PET-OMat"}, "values": {"r²SCAN_gap_without_the_coupling_eV": 1.57, "r²SCAN_gap_with_the_coupling_eV": 1.58, "valence_top_at": "zone-boundary point k = (0, 0.5, 0.5)", "conduction_bottom_at": "near k = (0, 0, 0.7)", "valence_spin_splitting_meV": 0, "valence_spin_splitting_coefficient_α_eV_Å": 0, "conduction_spin_splitting_meV": 0, "conduction_spin_splitting_coefficient_α_eV_Å": 0}, "ground_state": {"method": "r²SCAN", "program": "dft", "energy_above_hull_meV_per_atom": 50, "magnetic_order": "none"}, "notes_on_the_results": {"notes": ["Without the coupling, neither edge is a threefold level that lies clear of the other bands, so no split-off energy is given."]}, "run_times": {"this_property": ["r²SCAN+SOC single point with band energies (7 atoms, 64 k-points, with a search for the band edges over many further k-points): 53 s on 16 vCPUs (AMD EPYC)."]}}